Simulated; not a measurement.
{"formula": "PtIr2Te6", "space_group": "C2/m", "property": "Mössbauer parameters", "of": {"nucleus": "193Ir"}, "method": {"name": "r²SCAN+rVV10", "program": "dft", "known_error": "These runs use's own PAW data, which differ from the ground state's."}, "notes": ["Spin–orbit coupling is left out, which can move the gradients at and beside Pt, Ir and Te. In our tests it moved some heavy elements' by next to nothing, and Bi's in Bi₂Se₃ by over half."], "values": {"sites": {"Ir": {"isomer_shift_mm_per_s": -0.6, "quadrupole_splitting_mm_per_s": -1.45, "Vzz_1e21_V_per_m2": -9.23, "asymmetry": 0.31, "Vzz_axis": "along b"}}}, "structure": {"cell": {"a": 20.03, "b": 4.039, "c": 5.471, "beta": 91.25}, "sites": [["Pt", "2a", 0, 0, 0], ["Ir", "4i", 0.34, 0, 0.5035], ["Te", "4i", 0.1223, 0, 0.2143], ["Te", "4i", 0.2204, 0, 0.7363], ["Te", "4i", 0.4544, 0, 0.2841]], "relaxed_in": "r²SCAN+rVV10", "starting_structure": "a calculated one from the Open Quantum Materials Database"}, "ground_state": {"method": "r²SCAN+rVV10", "program": "dft", "energy_above_hull_meV_per_atom": 66, "magnetic_order": "none"}, "notes_on_the_results": {"notes": ["The parameters are for atoms at rest. Velocities are for the γ ray of 73 keV. The splitting has the sign of eQVzz, for the ground level's tabulated quadrupole moment Q of +751 mb (Stone, IAEA, INDC(NDS)-0833, 2021).", "By Löwdin's projections in the DFT code, Ir's d orbitals hold 8.14 electrons, and dxy + dx²−y² − (dxz + dyz)/2 − dz² is +0.02, with z along the axis of Vzz. These counts move charge from anions to cations, so they compare only between sites with like neighbours, and to about 0.03 electron. A positive imbalance makes Vzz more positive, but uneven p orbitals, which aren't counted, often outweigh it.", "The isomer shift is against Ir metal, from the density at the nucleus by a straight line that is fitted to the measured shifts of 7 sites. So few sites make the known error itself unsure, and five of them are complex ions, which we calculated in salts of our own choice."]}, "run_times": {"this_property": ["r²SCAN+rVV10 single point with electric field gradients (9 atoms, 1,760 k-points): 39 s on 16 vCPUs (Intel Xeon).", "r²SCAN+rVV10 single point with electric field gradients on a coarser k-mesh as a check (9 atoms, 960 k-points): 3.8 min on 4 vCPUs (Intel Xeon).", "r²SCAN+rVV10 single point (9 atoms, 400 k-points): 16 s on 16 vCPUs (AMD EPYC).", "Together these used 30 vCPU-minutes."]}}